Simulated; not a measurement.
{"material": "amorphous SiO₂/largely crystalline HfO₂ with an oxide layer of 75% Pr and 25% Sr", "family": "dipole layers between amorphous silica and largely crystalline hafnia", "design": {"dopant": "Sr", "codopant": "Pr", "share": 75}, "added_cations_1e14_per_cm2": {"Pr": 5.44, "Sr": 1.81}, "method": "Learned potentials made this structure. NEP89 quenched the two films, and PET-MAD relaxed them, and then, with every mass set to 25 u, melted the middle of the stack at 5000 K, held it at 3200 K for 4.5 ps, cooled it to 1400 K in 9 ps and then to 100 K, and relaxed it. r²SCAN in our DFT code at 500 eV (PAW, Γ point, dipole correction) then relaxed it for up to 12 steps, towards 0.12 eV/Å. Atoms tagged 0 stayed where the potentials put them, and those tagged 2 moved as one body. The undoped stacks' and crystalline oxides' values were calculated beforehand in our DFT code, with the same PAW files. A threshold shift is the vacuum step of a blank, which is the same stack with a layer of HfO₂, less this stack's. The learned potential is poor for open 4f shells, so it melted La in place of Pr, and only the DFT relaxation tells the two apart. There Pr is trivalent, with its 4f electrons held in the core, so their levels are left out of the gap.", "check_against_measurements": "This method missed its check: for six elements, differences between mean shifts were 0.32 V off, where 0.25 was allowed and predicting no change gives 0.44. That supports a large change's direction, and not its size. The other quantities are unchecked. No measured shift was compared for Pr. Measured with Sr alone, in other stacks: the most negative of five caps of unknown dose (Kirsch et al., Applied Physics Letters, 2008), whose shifts were 0.25 to 0.6 V in size (Sivasubramani et al., VLSI Symposium 2007).", "limits": "There is no silicon channel, gate metal or fixed charge, and the layer was put at the interface by hand. The potentials have no explicit long-range electrostatics. PET-MAD's energies favour large dipoles more than r²SCAN's do, so it probably exaggerates differences between layers. The slab's free faces can set its gap. The melt's height is fixed by an assumed volume for each oxide, which the added thickness mostly repeats.", "note": "This is one small glass. Its step scatters from glass to glass by 0.6 to 1.2 V, depending on the layer, so only the mean of many is a prediction. A state's shares are as our DFT code divides it among the atoms, and another division would give other shares.", "caution": "Some of these results are doubtful; see the notes after them.", "zero_of_the_shifts": "The blank only adds HfO₂ to HfO₂, which should shift nothing, yet its vacuum step lies 0.26 ± 0.05 V from that of the stack with no layer, for an unknown cause. So the zero of these shifts is unsure by about that much, and those from the blank were mostly more negative than the measured ones.", "threshold_shift_of_all_cells_V": {"mean": -0.801, "standard_error": 0.067, "cells": 128, "mean_from_the_stack_with_no_layer": -0.536}, "r2SCAN": {"vacuum_step_hafnia_less_silica_eV": -1.443, "slab_gap_eV": 4.103, "highest_filled_state_shares": {"O": 0.94, "Si": 0.01, "Hf": 0.01, "Pr": 0.03, "Sr": 0.01}, "lowest_empty_state_shares": {"O": 0.39, "Si": 0.0, "Hf": 0.61, "Pr": 0.0, "Sr": 0.0}, "threshold_shift_V": -0.057, "largest_force_left_eV_per_angstrom": 0.103, "dopants": {"Pr": {"effective_coordination_number": 5.07, "oxygen_bond_angstrom": 2.397, "share_of_its_oxygens_on_Si": 0.58, "share_of_its_oxygens_on_Hf": 0.38}, "Sr": {"effective_coordination_number": 5.88, "oxygen_bond_angstrom": 2.542, "share_of_its_oxygens_on_Si": 0.69, "share_of_its_oxygens_on_Hf": 0.31}}, "Si_O_Si_bridges": 38, "oxygens_on_one_Si": 20, "O_O_bonds": 0}, "structure_from_the_learned_potentials": {"cell_angstrom": [10.5, 10.5, 29.0], "elements": "O Si O O O O Si O O O Si O O O Si O O Si O Si O Si O O O Si O Si Si O Si Si O O O O Si O O O O O Si O O O O O Si Si Si Si O O O O O O O O Si O O Si Si Si O O Si O Si O O Hf O Hf Hf Hf Hf O Hf O Hf Hf O O Hf O Hf O Hf O Hf O O Hf O O O Hf O Hf O O O O O O O O O O Hf O O O O O O O O O O O Hf Hf Hf O Hf O O Hf O O O O Hf O Hf O Hf O O O O O O O Pr O Pr O O Sr Pr O Pr Sr Pr O Pr O O", "tags": "0101000010011010010001010111010000100011110111101101010110111110100100111122112212211212121122221111122122211221212221111222122111121211122221211111111111111111111", "positions_angstrom": [[2.121, 7.28, 5.029], [6.114, 8.437, 9.741], [10.264, 1.556, 7.764], [4.226, 5.002, 16.469], [2.691, 8.242, 7.518], [8.355, 8.876, 6.583], [4.831, 10.38, 5.912], [0.05, 10.174, 5.803], [9.255, 5.343, 11.585], [6.27, 8.581, 8.151], [0.687, 0.964, 6.54], [0.112, 8.711, 11.855], [1.458, 2.311, 9.604], [10.127, 7.461, 5.4], [1.451, 8.118, 11.151], [0.096, 8.623, 7.816], [5.405, 4.219, 6.178], [5.38, 5.523, 10.038], [1.073, 3.748, 7.368], [0.381, 2.865, 8.523], [3.674, 9.359, 5.334], [9.5, 3.882, 10.903], [3.021, 3.514, 5.506], [6.254, 6.912, 10.359], [0.8, 4.905, 5.045], [3.864, 4.315, 15.053], [2.898, 1.514, 18.98], [8.932, 5.389, 13.242], [0.868, 6.426, 5.612], [7.51, 4.454, 13.255], [1.425, 3.586, 5.793], [3.498, 0.993, 8.135], [4.831, 1.484, 5.438], [4.603, 10.494, 7.505], [6.972, 9.419, 10.65], [6.742, 6.724, 6.421], [9.913, 8.779, 6.353], [4.023, 2.496, 7.737], [3.644, 0.782, 9.719], [8.308, 2.867, 11.335], [9.22, 10.376, 13.303], [0.391, 3.401, 11.607], [6.857, 8.356, 6.665], [4.019, 5.572, 10.867], [6.067, 2.306, 12.536], [9.778, 3.777, 9.31], [6.317, 4.362, 10.727], [1.055, 6.288, 7.231], [6.924, 3.529, 11.98], [8.594, 7.369, 15.391], [1.317, 7.613, 8.121], [4.245, 0.603, 18.792], [0.813, 2.128, 5.39], [2.228, 7.226, 12.245], [2.126, 0.716, 7.283], [2.244, 9.478, 10.79], [1.388, 10.131, 13.874], [6.137, 9.443, 5.669], [0.506, 0.813, 11.646], [1.29, 7.315, 9.723], [3.759, 9.975, 10.662], [2.667, 2.43, 12.042], [10.068, 8.063, 15.628], [5.452, 5.758, 6.792], [0.205, 10.108, 12.732], [3.242, 7.932, 6.0], [4.287, 6.706, 6.185], [4.521, 8.699, 10.027], [4.372, 2.923, 6.194], [5.309, 5.519, 8.398], [1.341, 2.098, 11.217], [1.942, 9.504, 18.194], [5.571, 1.529, 19.09], [7.947, 5.843, 18.359], [2.538, 3.419, 21.95], [4.289, 4.833, 22.436], [4.223, 6.663, 17.511], [0.693, 0.628, 18.59], [4.288, 10.08, 22.45], [6.043, 5.945, 22.156], [6.102, 8.232, 19.809], [9.537, 3.415, 21.954], [0.788, 4.83, 22.436], [2.436, 8.497, 19.822], [4.29, 4.175, 20.139], [2.538, 0.693, 22.154], [9.542, 8.452, 19.849], [4.287, 8.706, 23.921], [5.849, 9.671, 16.267], [7.785, 3.457, 23.909], [7.73, 0.581, 18.723], [7.832, 4.638, 20.266], [9.539, 2.164, 23.538], [2.538, 8.667, 21.966], [4.285, 3.461, 23.907], [0.79, 10.078, 22.45], [0.74, 9.859, 20.356], [7.84, 7.252, 19.996], [2.191, 6.946, 17.714], [0.749, 5.847, 18.668], [7.106, 0.837, 16.758], [7.79, 4.831, 22.439], [0.788, 6.265, 23.967], [7.791, 9.781, 20.365], [4.289, 1.022, 23.966], [6.036, 3.42, 21.952], [6.036, 8.668, 21.966], [9.421, 1.825, 18.222], [8.166, 6.056, 16.291], [0.789, 1.02, 23.968], [0.791, 3.459, 23.907], [9.651, 7.058, 18.314], [2.539, 7.412, 23.545], [4.139, 7.422, 19.556], [7.794, 6.264, 23.97], [9.538, 0.688, 22.158], [6.041, 0.693, 22.156], [0.78, 4.639, 20.341], [0.944, 0.873, 16.588], [7.481, 8.572, 15.583], [0.866, 7.296, 20.125], [9.54, 5.943, 22.152], [9.537, 8.664, 21.965], [4.289, 6.266, 23.965], [6.171, 3.369, 19.799], [7.787, 10.078, 22.452], [6.039, 2.168, 23.537], [4.812, 2.996, 14.939], [2.412, 3.326, 19.78], [7.789, 2.081, 20.115], [5.582, 10.482, 14.464], [2.54, 2.169, 23.535], [4.351, 8.108, 16.187], [2.537, 5.945, 22.151], [4.206, 9.973, 20.052], [1.881, 4.188, 18.07], [9.488, 3.198, 19.792], [7.789, 1.019, 23.971], [9.54, 7.411, 23.545], [0.789, 8.706, 23.921], [6.04, 7.414, 23.547], [6.438, 9.41, 18.287], [7.784, 8.705, 23.923], [6.11, 6.733, 18.25], [4.446, 10.251, 12.085], [4.05, 5.393, 13.848], [2.353, 3.724, 14.783], [9.665, 4.511, 18.193], [2.104, 4.92, 12.576], [10.256, 4.866, 13.989], [6.996, 3.187, 15.835], [0.711, 2.127, 20.002], [6.8, 4.04, 18.009], [4.683, 7.316, 12.519], [3.706, 1.254, 13.793], [8.459, 6.839, 13.807], [0.34, 3.328, 16.055], [9.226, 0.078, 15.713], [7.059, 0.181, 12.494], [9.47, 9.861, 18.362], [1.731, 8.913, 16.017], [4.285, 0.117, 17.252], [8.988, 2.491, 15.285]]}, "structure_after_r2SCAN": {"cell_angstrom": [10.5, 10.5, 29.0], "elements": "O Si O O O O Si O O O Si O O O Si O O Si O Si O Si O O O Si O Si Si O Si Si O O O O Si O O O O O Si O O O O O Si Si Si Si O O O O O O O O Si O O Si Si Si O O Si O Si O O Hf O Hf Hf Hf Hf O Hf O Hf Hf O O Hf O Hf O Hf O Hf O O Hf O O O Hf O Hf O O O O O O O O O O Hf O O O O O O O O O O O Hf Hf Hf O Hf O O Hf O O O O Hf O Hf O Hf O O O O O O O Pr O Pr O O Sr Pr O Pr Sr Pr O Pr O O", "tags": "0101000010011010010001010111010000100011110111101101010110111110100100111122112212211212121122221111122122211221212221111222122111121211122221211111111111111111111", "positions_angstrom": [[2.121, 7.28, 5.029], [6.124, 8.48, 9.74], [10.264, 1.556, 7.764], [4.097, 5.215, 16.366], [2.691, 8.242, 7.518], [8.355, 8.876, 6.583], [4.831, 10.38, 5.912], [0.05, 10.174, 5.803], [9.19, 5.401, 11.439], [6.27, 8.581, 8.151], [0.687, 0.964, 6.54], [0.083, 8.775, 11.763], [1.513, 2.418, 9.573], [10.127, 7.461, 5.4], [1.436, 8.165, 11.117], [0.096, 8.623, 7.816], [5.405, 4.219, 6.178], [5.345, 5.593, 10.025], [1.073, 3.748, 7.368], [0.381, 2.865, 8.523], [3.674, 9.359, 5.334], [9.457, 3.901, 10.871], [3.021, 3.514, 5.506], [6.232, 6.961, 10.364], [0.8, 4.905, 5.045], [3.798, 4.464, 14.97], [2.788, 1.861, 18.63], [8.899, 5.576, 13.082], [0.868, 6.426, 5.612], [7.466, 4.642, 13.18], [1.425, 3.586, 5.793], [3.498, 0.993, 8.135], [4.831, 1.484, 5.438], [4.603, 10.494, 7.505], [7.008, 9.474, 10.594], [6.742, 6.724, 6.421], [9.913, 8.779, 6.353], [4.023, 2.496, 7.737], [3.645, 0.83, 9.714], [8.245, 2.918, 11.354], [9.175, 10.51, 13.106], [0.355, 3.46, 11.589], [6.857, 8.356, 6.665], [3.979, 5.652, 10.845], [5.977, 2.491, 12.552], [9.727, 3.729, 9.288], [6.288, 4.424, 10.671], [1.055, 6.288, 7.231], [6.875, 3.66, 11.956], [8.537, 7.593, 15.126], [1.317, 7.613, 8.121], [4.122, 0.931, 18.436], [0.813, 2.128, 5.39], [2.203, 7.32, 12.25], [2.126, 0.716, 7.283], [2.241, 9.501, 10.718], [1.353, 10.295, 13.694], [6.137, 9.443, 5.669], [0.494, 0.874, 11.451], [1.29, 7.306, 9.721], [3.749, 10.015, 10.641], [2.654, 2.535, 11.984], [10.01, 8.26, 15.374], [5.452, 5.758, 6.792], [0.161, 10.211, 12.565], [3.242, 7.932, 6.0], [4.287, 6.706, 6.185], [4.535, 8.753, 10.02], [4.372, 2.923, 6.194], [5.309, 5.519, 8.398], [1.336, 2.187, 11.167], [1.842, 9.838, 17.906], [5.45, 1.85, 18.755], [7.808, 6.159, 18.069], [2.405, 3.783, 21.627], [4.156, 5.197, 22.113], [4.103, 6.947, 17.252], [0.587, 0.957, 18.298], [4.155, 10.445, 22.126], [5.91, 6.309, 21.833], [5.984, 8.551, 19.524], [9.404, 3.78, 21.631], [0.655, 5.195, 22.113], [2.313, 8.825, 19.52], [4.161, 4.525, 19.814], [2.405, 1.057, 21.83], [9.41, 8.783, 19.538], [4.154, 9.071, 23.598], [5.795, 9.885, 16.021], [7.651, 3.822, 23.586], [7.613, 0.921, 18.435], [7.701, 4.976, 19.949], [9.406, 2.529, 23.215], [2.405, 9.031, 21.643], [4.152, 3.825, 23.584], [0.656, 10.443, 22.126], [0.617, 10.196, 20.045], [7.71, 7.579, 19.713], [2.071, 7.257, 17.415], [0.604, 6.178, 18.35], [7.021, 1.116, 16.482], [7.657, 5.195, 22.116], [0.655, 6.629, 23.644], [7.67, 10.116, 20.06], [4.156, 1.386, 23.643], [5.902, 3.785, 21.629], [5.903, 9.033, 21.643], [9.308, 2.157, 17.932], [8.073, 6.276, 16.0], [0.656, 1.385, 23.645], [0.658, 3.824, 23.584], [9.501, 7.381, 18.024], [2.406, 7.776, 23.222], [4.016, 7.739, 19.266], [7.661, 6.629, 23.647], [9.405, 1.052, 21.835], [5.908, 1.058, 21.833], [0.655, 4.988, 20.021], [0.842, 1.209, 16.312], [7.42, 8.783, 15.351], [0.738, 7.628, 19.805], [9.407, 6.307, 21.829], [9.404, 9.029, 21.642], [4.155, 6.63, 23.642], [6.034, 3.685, 19.479], [7.654, 10.443, 22.128], [5.906, 2.533, 23.214], [4.75, 3.153, 14.921], [2.291, 3.66, 19.452], [7.659, 2.421, 19.825], [5.656, 10.693, 14.244], [2.406, 2.534, 23.212], [4.233, 8.353, 15.87], [2.404, 6.31, 21.828], [4.069, 10.317, 19.709], [1.726, 4.505, 17.758], [9.364, 3.529, 19.485], [7.656, 1.384, 23.648], [9.407, 7.776, 23.222], [0.656, 9.071, 23.598], [5.907, 7.778, 23.224], [6.34, 9.727, 18.018], [7.651, 9.069, 23.6], [5.998, 7.079, 17.932], [4.42, 10.332, 12.054], [4.04, 5.508, 13.752], [2.303, 3.873, 14.634], [9.545, 4.823, 17.874], [2.139, 5.01, 12.436], [10.234, 5.105, 13.844], [6.969, 3.437, 15.582], [0.599, 2.468, 19.7], [6.698, 4.35, 17.716], [4.676, 7.455, 12.522], [3.733, 1.436, 13.71], [8.414, 7.056, 13.545], [0.249, 3.554, 15.815], [9.152, 0.332, 15.476], [7.04, 0.39, 12.319], [9.355, 10.186, 18.061], [1.655, 9.121, 15.752], [4.188, 0.408, 16.905], [8.925, 2.665, 14.944]]}, "notes_on_the_results": {"known_limit": "Where our DFT code holds a lanthanide's 4f shell in the core, it uses pslibrary's PAW files with an added f projector. That projector was set by agreement with VASP, so a repeat in VASP isn't wholly independent. "}, "run_times": ["melt and quench of 2 cells with the learned potential PET-MAD, 64 runs (163 atoms): 2,326 to 5,967 s each on 4 vCPUs (AMD EPYC, Intel Xeon).", "r²SCAN relaxation in our DFT code, 128 runs (163 atoms): 181 to 1,067 s each on 16 vCPUs (AMD EPYC, Intel Xeon).", "HSE06 single point in our DFT code, 4 runs (163 atoms): 485 to 1,467 s each on 16 vCPUs (AMD EPYC, Intel Xeon)."]}